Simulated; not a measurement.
{"title": "Diffusion of In through IrO₂, by Ir vacancies", "series": ["Guests in IrO₂, on the Ir site", "In in conducting borides, oxides and phosphides, on a metal's site"], "method": "Plane-wave PAW DFT in our DFT code, in a neutral periodic cell of the ideal crystal, of fixed size, at 0 K, with no zero-point energy or spin–orbit coupling. The learned potentials PET-MAD-S 1.6 and PET-OMat-S 1.0 proposed starting structures, and give none of the values. r²SCAN relaxed them with quicker settings: a 2×2×2 k-mesh, a smearing of 0.2 eV, coarser grids, larger cores for a host's late metals, and plane waves that fade out around 390 eV. r²SCAN's energies are single points at those structures, on a 5×5×5 mesh (interpolated from a coarser one) with that cutoff at 570 eV and a search for lower electronic and magnetic states, and are extrapolated from a smearing of 0.1 eV to none. PBEsol, RPBE and optB86b-vdW gave single points on the coarse mesh, with spin only where r²SCAN has moments and with those structures stretched to each one's own lattice, and take r²SCAN's correction for the mesh.", "search": "As the barrier was high, each potential led a search of its own. In the one that is kept, the potential found 23 forms and tried 205 paths between them. Over both, r²SCAN made 49 relaxations, screened the saddles that could matter by single points, and made 49 climbing-image elastic bands, from bent starts. No saddle's vibrations were calculated. The search allows one vacancy, within 5.7 Å of the guest, and at most one host atom on a wrong site, so it leaves out clusters of vacancies. This is diffusion through the perfect lattice, while in a real film grain boundaries are often much faster.", "definitions": "The migration barrier is the highest saddle of the lowest path found on which the guest can travel without end, over the defect's lowest form. The pair has to travel as a whole, so the vacancy must also get round the guest, or leave it and come back. A binding energy is positive where the two attract. The activation energies are the highest saddle over the lone guest on its site, with and without the cost of making the vacancy, and hold at low temperature while few guests are paired. But where a vacancy costs less than the binding energy, most guests on these sites are paired in equilibrium, so the one with equilibrium vacancies counts from the pair, and equals the migration barrier. Clusters aren't allowed for. A guest that prefers another sort of site has to pay that difference too. A removed host atom goes to a reservoir at either of two limits. Each is where the host meets that pure element (face-centred cubic Ir; O₂ gas) or, if that comes first, where the other element's vacancies cost nothing. Each method has its own limits, which are named as in r²SCAN. These are outer bounds, which ignore antisites, the host's other compounds and any that the guest would form. A relaxation volume is by how much the defect would swell the crystal at a fixed shape (which the bulk modulus also assumes), and directions are on the conventional cell's three axes.", "known_errors": "Against measurements, the main method's activation energies with equilibrium vacancies, taken at a pure element's chemical potential or midway between the two and not at these records' narrower limits, were 51% off on average (2.25 eV, and at worst 101% too high, for Mo in MoSi₂) for 10 cases in TiC, ZrC, NbC, NiAl, MoSi₂, TiSi₂, CoSi₂ and TiN, and 9 were too high. That misses our mark for the values. The other functionals erred alike. The cell's size and the search's limits explain a part. The rest, which wasn't tested, is probably that real samples are off stoichiometry, and diffuse by clusters of defects or along boundaries. So diffusion in a real film may be many decades faster. The barrier wasn't checked apart from the other terms. In tests, a final mesh 1.6 times as dense moved 9 barriers by 0.01 eV on average (0.4% of their size, and 0.03 eV at most), and 21 vacancies' formation energies by 0.03 eV on average (1.4% of their size, and 0.13 eV at most). Cells of twice the size moved 14 barriers by 0.09 eV on average (3.0% of their size, and 0.39 eV at most), and 12 vacancies' formation energies by 0.07 eV on average (2.3% of their size, and 0.29 eV at most). VASP in our DFT code's place moved 7 barriers by 0.01 eV on average (0.3% of their size, and 0.02 eV at most), and 4 vacancies' formation energies by 0.01 eV on average (0.3% of their size, and 0.02 eV at most). The search can miss a lower path or form. Of 53 routes that a test searched again, twice as hard and with other potentials, 4 ended with a saddle or a resting form over 0.1 eV lower, and 2 with one that much higher, by up to 23% of the barrier. Binding energies are less sure in proportion. The denser mesh moved 7 of them by 0.03 eV on average (9% of their size, and 0.06 eV at most), and the larger cells moved 10 by 0.04 eV (10%, and 0.14 eV at most).", "doubts": ["Some of these results are doubtful; see the notes after them."], "host": {"name": "IrO₂", "structure": "rutile", "space_group": "P4_2/mnm (136)", "r²SCAN lattice constants, Å": [4.488, 4.488, 3.161], "r²SCAN bulk modulus, GPa": 305, "supercell": "144 sites, at least 12.69 Å from their images", "formation energy, eV per atom": {"r²SCAN": -0.95, "PBEsol": -0.88, "RPBE": -0.61, "optB86b-vdW": -0.95}, "r²SCAN mean Bader charges, e": {"Ir": 1.86, "O": -0.93}, "r²SCAN chemical potentials, in eV from the pure elements'": {"Ir-rich": {"Ir": 0.0, "O": -1.43}, "O-rich": {"Ir": -2.86, "O": 0.0}}}, "values": {"migration barrier, eV": {"r²SCAN": 4.83, "PBEsol": 4.61, "RPBE": 4.02, "optB86b-vdW": 4.47}, "vacancy's formation energy, eV": {"against pure Ir": {"r²SCAN": 3.88, "PBEsol": 2.99, "RPBE": 2.2, "optB86b-vdW": 3.08}, "Ir-rich": {"r²SCAN": 3.88, "PBEsol": 2.99, "RPBE": 2.2, "optB86b-vdW": 3.08}, "O-rich": {"r²SCAN": 1.02, "PBEsol": 0.34, "RPBE": 0.38, "optB86b-vdW": 0.24}}, "activation energy with equilibrium vacancies, eV": {"Ir-rich": {"r²SCAN": 8.68, "PBEsol": 7.58, "RPBE": 6.19, "optB86b-vdW": 7.53}, "O-rich": {"r²SCAN": 5.83, "PBEsol": 4.93, "RPBE": 4.37, "optB86b-vdW": 4.69}}, "binding energy of the lowest pair, eV": {"r²SCAN": 0.03, "PBEsol": 0.02, "RPBE": 0.02, "optB86b-vdW": 0.02}, "activation energy at a fixed concentration of vacancies, eV": {"r²SCAN": 4.8, "PBEsol": 4.59, "RPBE": 3.99, "optB86b-vdW": 4.45}, "r²SCAN binding energy of a pair 5.71 Å apart, eV": 0.02, "the path's highest hop that moves the guest": {"note": "Only converged hops that the travel needs count here, and not any that merely lead to its start, so the printed path can have a higher one.", "in which": "the guest moves 2.24 Å", "its top over the lowest pair, eV": {"r²SCAN": 2.7, "PBEsol": 2.5, "RPBE": 2.36, "optB86b-vdW": 2.46}}, "directions": "That barrier is for travel along [1 1 0] or any equivalent. A vacancy that goes further than 5.7 Å from the guest wasn't tried, and might open more directions at that barrier.", "migration barrier in all three dimensions (an upper bound), eV": {"r²SCAN": 4.87, "PBEsol": 4.67, "RPBE": 4.32, "optB86b-vdW": 4.55}, "agreement": "r²SCAN, PBEsol, RPBE and optB86b-vdW put the migration barrier from 4.02 to 4.83 eV, a spread of 17% of r²SCAN's value."}, "rates": {"about": "Each is log₁₀ of a rate in s⁻¹, as ν exp(−E/kT) with that functional's energy. ν is 4.5 THz, the frequency in a sine-shaped well of the limiting hop's r²SCAN height, length and mass. That leaves out the entropy and the number of equivalent hops, which can add two or more decades, and an error of 0.1 eV is 0.75 decades at 400 °C.", "one pair's passages over the highest saddle": {"100 °C": {"r²SCAN": -52.6, "PBEsol": -49.7, "RPBE": -41.6, "optB86b-vdW": -47.7}, "400 °C": {"r²SCAN": -23.5, "PBEsol": -21.9, "RPBE": -17.4, "optB86b-vdW": -20.8}, "800 °C": {"r²SCAN": -10.0, "PBEsol": -9.0, "RPBE": -6.2, "optB86b-vdW": -8.3}}}, "the lowest form, in r²SCAN": {"form": "The guest is on a site of Ir, 0.01 Å from its centre. Empty site: Ir (5.5 Å from the guest).", "guest's nearest atoms' distances, Å": {"O": [2.06, 2.06, 2.1, 2.1, 2.11, 2.11]}, "guest's Bader charge, e": 2.05, "guest's Bader volume, Å³": 10.7, "guest's moment, μB": 0.0, "relaxation volume, Å³": 2.3, "atoms around the guest (x y z from it, Å)": "O -1.45 -1.47 0.00; O 1.48 1.43 0.00; O -0.88 0.89 -1.68; O 0.90 -0.89 1.68; O -0.90 0.88 1.69; O 0.90 -0.90 -1.68; Ir 0.01 -0.01 3.19; Ir 0.01 -0.01 -3.19; O -1.38 3.08 0.03; O -3.08 1.37 -0.01; O 3.10 -1.39 0.00; O 1.38 -3.10 -0.01"}, "the highest saddle, in r²SCAN": {"on a hop in which": "an atom of Ir moves 2.41 Å", "that atom's nearest atoms' distances, Å": {"O": [1.69, 1.88, 1.91]}, "guest's nearest atoms' distances, Å": {"O": [2.06, 2.09, 2.1, 2.1, 2.1, 2.12]}, "guest's Bader charge, e": 2.05, "guest's Bader volume, Å³": 10.8, "guest's moment, μB": 0.0, "relaxation volume, Å³": 10.0, "atoms around the guest (x y z from it, Å)": "O -1.47 -1.45 -0.01; O 1.62 1.32 -0.14; O -0.90 0.88 1.68; O 0.88 -0.91 1.68; O -0.90 0.87 -1.69; O 0.88 -0.91 -1.69; Ir 0.00 0.00 3.20; Ir -0.02 -0.03 -3.21; O -1.43 3.01 -0.02; O 1.36 -3.10 -0.02; O -3.12 1.34 -0.02; O 3.10 -1.42 -0.02"}, "path": {"about": "Energies here are r²SCAN's with the quicker settings, over form A, which is the lowest with the final ones. These hops can be repeated without end, and each round advances the guest by 3.17 Å along [1 1 0] on average.", "forms": {"A": {"energy, eV": 0.0, "form": "The guest is on a site of Ir, 0.01 Å from its centre. Empty site: Ir (5.5 Å from the guest)."}, "B": {"energy, eV": 0.02, "form": "The guest is on a site of Ir, 0.02 Å from its centre. Empty site: Ir (5.7 Å from the guest)."}, "C": {"energy, eV": 0.28, "form": "The guest is on a site of Ir, 0.26 Å from its centre. Empty site: Ir (3.3 Å from the guest)."}, "D": {"energy, eV": 0.48, "form": "The guest is on a site of Ir, 0.08 Å from its centre. Empty site: Ir (3.5 Å from the guest)."}, "E": {"energy, eV": 2.21, "form": "The guest is on a site of Ir, 0.06 Å from its centre. Empty or shared sites: Ir (3.5 Å from the guest), Ir (4.5 Å from the guest). An atom of Ir (3.7 Å from the guest) lies off the sites, 1.85 Å from an atom of O."}, "F": {"energy, eV": 0.05, "form": "The guest is on a site of Ir, 0.01 Å from its centre. Empty site: Ir (4.5 Å from the guest)."}, "G": {"energy, eV": 2.59, "form": "The guest lies off the sites, 1.63 Å from the nearest. Empty sites: Ir (2.2 Å from the guest), Ir (2.2 Å from the guest)."}}, "hops": [{"from": "B", "to": "C", "in which": "an atom of Ir moves 3.0 Å", "top, eV": 4.81}, {"from": "C", "to": "D", "in which": "the guest moves 3.21 Å", "top, eV": 2.88}, {"from": "D", "to": "E", "in which": "an atom of Ir moves 1.21 Å", "top, eV": 2.8}, {"from": "E", "to": "F", "in which": "an atom of Ir moves 2.41 Å", "top, eV": 4.83}, {"from": "F", "to": "G", "in which": "the guest moves 2.24 Å", "top, eV": 2.71}, {"from": "G", "to": "F", "in which": "the guest moves 2.24 Å", "top, eV": 2.71}, {"from": "F", "to": "E", "in which": "an atom of Ir moves 2.41 Å", "top, eV": 4.83}, {"from": "E", "to": "D", "in which": "an atom of Ir moves 1.21 Å", "top, eV": 2.8}, {"from": "D", "to": "C", "in which": "the guest moves 3.21 Å", "top, eV": 2.88}, {"from": "C", "to": "B", "in which": "an atom of Ir moves 3.0 Å", "top, eV": 4.81}]}, "notes_on_the_results": {"doubts": ["The final run for another saddle fell 0.06 eV into another electronic or magnetic state, and the atoms weren't relaxed again."]}, "run_times": ["r²SCAN relaxation of the perfect supercell, in our DFT code (144 atoms): 59 s on 16 vCPUs (AMD EPYC).", "r²SCAN single points at the full cutoff, on the fine mesh with a search for lower electronic states, and on the coarse mesh, in our DFT code, 2 runs (143 to 144 atoms): 539 to 2,387 s each on 32 vCPUs (AMD EPYC).", "single points in PBEsol, RPBE, optB86b-vdW, in our DFT code, 2 runs (143 to 144 atoms): 159 to 240 s each on 8 vCPUs (AMD EPYC).", "relaxations of a reference crystal or molecule in each functional, in our DFT code, 8 runs (1 to 6 atoms): 8 to 46 s each on 8 vCPUs (AMD EPYC, AMD EPYC 9755, Intel Xeon 6975P-C).", "a search for forms and paths with the learned potential PET-MAD-S 1.6, which only proposes structures (143 atoms): 4,850 s on 8 vCPUs (AMD EPYC).", "a stretch of the search for the lowest path, which is many r²SCAN relaxations and elastic bands, in our DFT code, 2 runs (143 atoms): 828 to 1,238 s each on one H100.", "a search for forms and paths with the learned potential PET-OMat-S 1.0, which only proposes structures (143 atoms): 3,215 s on 8 vCPUs (Intel Xeon).", "r²SCAN single points at the full cutoff, on the fine mesh with a search for lower electronic states, and on the coarse mesh, in our DFT code, 7 runs (143 to 144 atoms): 63 to 214 s each on one H100.", "single points in PBEsol, RPBE, optB86b-vdW, in our DFT code, 2 runs (143 to 144 atoms): 13 to 218 s each on one H100.", "a search for single sites' forms with the learned potential PET-MAD-S 1.6, which only proposes structures, 2 runs (143 to 144 atoms): 227 to 1,328 s each on 4 vCPUs (AMD EPYC).", "r²SCAN relaxations of one site, in our DFT code, 2 runs (143 to 144 atoms): 71 to 80 s each on 8 vCPUs (AMD EPYC, AMD EPYC 9755)."]}